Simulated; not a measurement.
{"formula": "Zr6RhAu5", "space_group": "C2/m", "property": "orbital make-up of the electronic states", "method": {"name": "r²SCAN, with Löwdin's projections of the states", "program": "our DFT code", "known_error": "In our tests on 61 crystals, our DFT code and VASP agreed within 0.05 eV on a centre and 1 point on a share nine times in ten, but another choice of orbitals often changes a share by 10 to 60% of itself, and typically moves a centre by 0.1 eV, or by 0.3 for an early metal's d and 0.7 for a metal's p."}, "notes": ["Our DFT code projects the states on free atoms' orbitals, made orthogonal by Löwdin's method, and our own script averages over energy, so counts and shares are approximate.", "A shell's centre is the mean energy of the middle 80% of its filled states, over all its element's atoms, and its marks are the means around their 10% and 90% points. Its count includes its share of the bonds, so a formally empty shell has one too.", "Energies are from the Fermi level, and states are counted down to −12 eV, or −17 for Zr 4d. A shell may have gaps between its marks, so its centre is a mean and needn't be a level. Weight in a distant band can pull a mark far out, and the centre too.", "Densities of states are of both spins, and are converged to about 5%, except beside narrow peaks and in dips. Those at the Fermi level are averaged over about 0.1 eV, so beside a steep edge they take in its tail.", "The rest of the states lies in shells that aren't named, such as most elements' outer s, or in no orbital, as between the atoms. Most metals' empty p shells aren't projected on, so their neighbours' counts and shares take in part of that weight.", "These states are calculated without spin–orbit coupling, which would split Au 5d."], "caution": "The crystal's structure or ground state is in some doubt; see the notes after the results.", "values": {"filled_shells": {"Zr 4d": {"electrons_per_atom": 3.1, "centre_eV": -2.29, "lower_mark_eV": -5.9, "upper_mark_eV": -0.3}, "Rh 4d": {"electrons_per_atom": 8.3, "centre_eV": -2.81, "lower_mark_eV": -4.1, "upper_mark_eV": -1.6}, "Au 5d": {"electrons_per_atom": 9.5, "centre_eV": -5.35, "lower_mark_eV": -6.2, "upper_mark_eV": -3.9}}, "states_at_the_fermi_level_per_eV_per_atom": 0.59, "mean_states_per_eV_per_atom_in_ranges_from_the_fermi_level": {"−1.5 to 0 eV": 0.74, "−0.3 to 0 eV": 0.69, "0 to 0.3 eV": 0.74, "0 to 1.5 eV": 0.86}, "shares_at_the_fermi_level_percent": {"Zr 4d": 70, "Au 5d": 7, "Rh 4d": 4, "the rest": 19}, "states_at_the_fermi_level_per_eV_per_atom_of_its_element": {"Zr 4d": 0.82, "Rh 4d": 0.31, "Au 5d": 0.1}}, "structure": {"cell": {"a": 14.618, "b": 6.508, "c": 5.049, "beta": 104.53}, "sites": [["Zr", "4g", 0, 0.2452, 0], ["Zr", "8j", 0.1608, 0.2441, 0.7179], ["Rh", "2c", 0, 0, 0.5], ["Au", "2d", 0, 0.5, 0.5], ["Au", "4i", 0.1703, 0, 0.2489], ["Au", "4i", 0.3306, 0, 0.7504]], "relaxed_in": "r²SCAN", "starting_structure": "a calculated one from the Alexandria database"}, "ground_state": {"method": "r²SCAN", "program": "our DFT code", "energy_above_hull_meV_per_atom": 77, "magnetic_order": "antiferromagnetic"}, "notes_on_the_results": {"notes": ["Within 1.5 eV of the Fermi level the density of states, per eV and atom and averaged over about 0.1 eV, is highest (1.10) at +0.65 eV. Within 1.5 eV of the Fermi level it is lowest (0.49) at the lower end of that range.", "The remaining notes are on the crystal's structure and ground state.", "The crystal's relaxation began in space group Immm with 12 atoms in the primitive cell, and didn't keep that symmetry.", "DFT often gives a metal weak moments that the real one lacks, so this one's may not be real.", "Against the structure on which the magnetic orders were first compared, the lowest one's relaxation strains the crystal by up to 5.0% and shifts atoms by up to 0.40 Å."]}, "run_times": {"this_property": ["Our DFT code, r²SCAN single point with density of states (24 atoms, 144 k-points, 847-point k-mesh for the density of states, spin-polarised): 15 min on 16 vCPUs (Intel Xeon)."]}}